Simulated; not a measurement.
{"formula": "Au5GeBi2", "space_group": "Cm", "property": "plasma frequency and Fermi velocity", "method": {"name": "r²SCAN", "program": "The DFT code and BoltzTraP2 26.3.1", "known_error": "In our tests on 28 metals, its plasma frequencies missed the measured ones by 13% in the median and were mostly too high, most of all in the magnets Fe and FeSn, at 1.7 and 2.6 times the measured."}, "notes": ["BoltzTraP2 interpolated the bands from 2576 irreducible k-points. The sums over the Fermi surface are at 300 K, without spin–orbit coupling. The plasma frequency is Drude's, unscreened. All electrons are taken to have one mean free path λ, which isn't calculated. Correlations that make electrons heavier are left out."], "structure": {"cell": {"a": 6.808, "b": 8.974, "c": 5.944, "beta": 109.95}, "sites": [["Au", "2a", 0, 0, 0], ["Au", "2a", 0.2116, 0, 0.5971], ["Au", "2a", 0.4469, 0, 0.2681], ["Au", "4b", 0.2477, 0.239, 0.9449], ["Ge", "2a", 0.586, 0, 0.9132], ["Bi", "4b", 0.3228, 0.3029, 0.4603]], "relaxed_in": "r²SCAN", "starting_structure": "a calculated one from the Alexandria database"}, "values": {"plasma_frequency_eV": 4.32, "rms_fermi_velocity_1e5_m_per_s": 6.86, "resistivity_times_mean_free_path_1e-16_ohm_m2": 19.2, "lowest_plasma_frequency_eV": 4.03, "highest_plasma_frequency_eV": 4.85, "resistivity_times_mean_free_path_along_best_axis_1e-16_ohm_m2": 15.5, "resistivity_times_mean_free_path_along_worst_axis_1e-16_ohm_m2": 22.4}, "ground_state": {"method": "r²SCAN", "program": "dft", "energy_above_hull_meV_per_atom": 64, "magnetic_order": "none"}, "notes_on_the_results": {"notes": ["The plasma frequency is 4.85 eV at 7° from a, 4.04 at 7° from the normal to the ab plane and 4.03 along b, with a root mean square of 4.32. On their own k-mesh, these sums have 0.32 states per eV and atom at the Fermi level.", "The resistivity times λ is 15.5 × 10⁻¹⁶ Ω m² at 2° from a, 21.5 along b and 22.4 at 2° from the normal to the ab plane, with a harmonic mean of 19.2."]}, "run_times": {"this_property": ["r²SCAN single point with band energies, 8 runs (8 atoms, 294 k-points): from 17 s (bands at 126 k-points) to 48 s (bands at 1,288 k-points) on 16 vCPUs (AMD EPYC), summing to 4.5 min.", "BoltzTraP2, band interpolation and Boltzmann transport, 4 runs (8 atoms): from 5 s (4 bands, 126 irreducible k-points) to 29 s (5 bands, 2,576 irreducible k-points) on 4 vCPUs (Intel Xeon), summing to 50 s.", "Together these used 75 vCPU-minutes."]}}